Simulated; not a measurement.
{"formula": "Zn2InGa3", "space_group": "C2/m", "property": "Bader charges", "method": {"name": "r²SCAN, with Bader's analysis of the density", "program": "our DFT code", "known_error": "In our tests on over 100 crystals, our DFT code's and VASP's mean charges of an element differed by 0.01 e in the median, and by about 0.3 e at most, in perchlorates, where our DFT code's match a calculation with all the electrons."}, "notes": ["Sites are numbered by element in the order of the structure's list, and are given only where an element's atoms differ by 0.05 e or more.", "A Bader charge is not an oxidation state: in a salt it's usually smaller, and in an alloy it also counts how the atoms share the space.", "Our own script averages the atoms' charges, and gives any maximum of the density on a bond between two like atoms of a non-metal or metalloid to those atoms.", "Electrons between the atoms, as in an electride, count as an atom's unless the density has a maximum there."], "caution": "The crystal's structure or ground state is in some doubt; see the notes after the results.", "structure": {"cell": {"a": 13.114, "b": 4.201, "c": 9.239, "beta": 112.1}, "sites": [["Zn", "4i", -0.0056, 0, 0.3635], ["Zn", "4i", 0.357, 0, 0.9242], ["In", "4i", 0.3616, 0, 0.4397], ["Ga", "4i", 0.1478, 0, 0.2391], ["Ga", "4i", 0.1617, 0, 0.9227], ["Ga", "4i", 0.502, 0, 0.2077]], "relaxed_in": "r²SCAN", "starting_structure": "a calculated one from the Alexandria database"}, "values": {"mean_charges_e": {"Zn": -0.16, "In": 0.29, "Ga": 0.01}, "charges_of_unlike_sites_e": {"Zn1": -0.21, "Zn2": -0.1, "Ga1": 0.0, "Ga2": 0.09, "Ga3": -0.07}, "mean_basin_volumes_Å3": {"Zn": 16.8, "In": 26.3, "Ga": 19.3}}, "ground_state": {"method": "r²SCAN", "program": "our DFT code", "energy_above_hull_meV_per_atom": 62, "magnetic_order": "none"}, "notes_on_the_results": {"notes": ["The remaining notes are on the crystal's structure and ground state.", "The crystal's relaxation moved far from the starting structure."]}, "run_times": {"this_property": ["Our DFT code, r²SCAN single point with Bader charges (12 atoms, 441 k-points): 22 s on 16 vCPUs (AMD EPYC)."]}}